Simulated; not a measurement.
{"formula": "Sr2PdSi2", "space_group": "C2/m", "property": "relaxed structure and formation energy", "method": {"name": "r²SCAN", "program": "dft", "known_error": "On alloys and other crystals with few anions or none in our tests, it missed measured formation enthalpies by 0.05 eV per atom and volumes by 1.5% on average. Its competing phases and elements may have used any of our builds. Put on one zero, their energies agreed within 0.13 meV per atom in nine of ten, but about one magnetic run in fifty ended in another state."}, "notes": ["A learned potential took the relaxation's first steps, and DFT finished it. No distortion of lower symmetry was looked for, except any that an order of spins or orbitals brings, so the crystal may be unstable against one.", "The hull is built from a list of measured and predicted phases of these elements, in the same method. Most of those were relaxed by a learned potential and then loosely by DFT, which in a few left the potential's cell as it was.", "In our tests the cohesive energies of 22 transition metals missed by 0.4 eV per atom on average, and a compound carries its elements' errors in proportion.", "The states at the Fermi level are averaged over about 0.1 eV.", "A label such as Sr1 counts that element's sites, in the structure's order.", "The formation energy is relative to fcc Sr (ferromagnetic in r²SCAN, unlike the real metal; the moments lower that metal by about 8 meV per Sr atom), fcc Pd (ferromagnetic in r²SCAN, unlike the real metal; the moments lower that metal by about 10 meV per Pd atom) and diamond Si.", "Our list of phases has no other structure of this formula, so none was compared."], "structure": {"cell": {"a": 11.488, "b": 4.397, "c": 10.986, "beta": 115.34}, "sites": [["Sr", "4i", 0.1055, 0, 0.3981], ["Sr", "4i", 0.2845, 0, 0.8484], ["Pd", "4i", 0.4428, 0, 0.1816], ["Si", "4i", 0.0378, 0, 0.9177], ["Si", "4i", 0.4059, 0, 0.3927]], "relaxed_in": "r²SCAN", "before_relaxation": {"source": "a calculated one from the Alexandria database", "space_group": "C2/m", "cell": {"a": 11.529, "b": 4.424, "c": 11.005, "beta": 115.52}, "sites": [["Sr", "4i", 0.1057, 0, 0.3988], ["Sr", "4i", 0.2844, 0, 0.848], ["Pd", "4i", 0.4422, 0, 0.1814], ["Si", "4i", 0.0374, 0, 0.9173], ["Si", "4i", 0.4052, 0, 0.3927]]}}, "values": {"formation_energy_eV_per_atom": -0.637, "energy_above_hull_meV_per_atom": 66, "cohesive_energy_eV_per_atom": 4.04, "band_gap_eV": 0.0, "states_at_fermi_level_per_eV_per_atom": 0.54, "unenhanced_sommerfeld_coefficient_mJ_per_K2_per_mol_of_atoms": 1.28, "density_g_per_cm3": 4.47, "volume_Å3_per_atom": 25.08, "magnetic_order": "none", "dimensions_of_bonding": 3, "is_polar": false, "nearest_neighbours_Å": {"Si–Si": 2.32, "Pd–Si": 2.51, "Sr–Si": 3.14}, "neighbours": {"Sr1": "6 Si at 3.14 to 3.48 Å, 2 Pd at 3.19 Å and 6 Sr at 3.81 to 4.13 Å", "Sr2": "7 Si at 3.24 to 3.46 Å, 4 Pd (1 at 3.29 and 3 at 3.32 Å) and 3 Sr (2 at 4.09 and 1 at 4.13 Å)", "Pd": "3 Si (2 at 2.51 and 1 at 2.53 Å) and 6 Sr (2 at 3.19, 1 at 3.29 and 3 at 3.32 Å)", "Si1": "1 Si at 2.32 Å, 2 Pd at 2.51 Å and 6 Sr at 3.14 to 3.46 Å", "Si2": "1 Si at 2.42 Å, 1 Pd at 2.53 Å (Si–Si–Pd 118°) and 7 Sr at 3.16 to 3.48 Å"}, "lowest_mixture_of_other_formulas": [{"formula": "SrPdSi", "space_group": "P2_13", "share_of_atoms": 0.6, "formation_energy_eV_per_atom": -0.807, "structure_is_from": "the Materials Project"}, {"formula": "SrSi", "space_group": "Cmcm", "share_of_atoms": 0.4, "formation_energy_eV_per_atom": -0.547, "structure_is_from": "the Materials Project"}], "energy_above_that_mixture_meV_per_atom": 66}, "notes_on_the_results": {"notes": ["No lower state came from starting with parallel or opposed spins."]}, "run_times": {"relaxation_and_ground_state": ["The learned potential PET-MAD, first guess at the structure, which DFT may not use (10 atoms): 16 s on 4 vCPUs (Intel Xeon).", "r²SCAN single point, 3 runs (10 atoms): from 7 s (128 k-points, light settings) to 18 s (40 k-points, spin-polarised) on 4 vCPUs (AMD EPYC), summing to 40 s.", "r²SCAN single point, 8 runs: from 6 s (10 atoms, 128 k-points, spin-polarised, light settings) to 19 s (20 atoms, 81 k-points, spin-polarised, light settings) on 16 vCPUs (AMD EPYC), summing to 89 s.", "r²SCAN relaxation, 2 runs (10 atoms): 14 s (180 k-points, 6 steps) and 15 s (400 k-points, 5 steps) on 16 vCPUs (AMD EPYC).", "r²SCAN single point with band energies (10 atoms, 200 k-points, bands at 278 k-points): 19 s on 16 vCPUs (AMD EPYC).", "Together these used 40 vCPU-minutes."]}}